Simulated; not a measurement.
{"formula": "K2UGeO6", "space_group": "P4_2/m", "property": "Seebeck coefficient against doping and temperature", "of": {"carriers": "electrons"}, "method": {"name": "Boltzmann equation at a constant relaxation time, on HSE06's bands with spin–orbit coupling, as our own script fitted them to its levels and r²SCAN's", "program": "The DFT code and BoltzTraP2 26.3.1", "known_error": "In our only tests with gaps over 1 eV in r²SCAN, on three oxides and TiCoSb, whose gaps reach 2.2 eV, it fell short of all 14 measured coefficients, typically by a third. Our checks add no k-points between the lines that a note describes, so a value can occasionally be off by several times what they show, above all where many bands cross near an edge, as in a supercell."}, "notes": ["Each mass is that of one parabolic band with as many electrons and the same conductivity or Seebeck coefficient.", "The values without an axis are for grains of all orientations side by side.", "While one sign of carrier conducts, the coefficient depends on how the relaxation time changes with energy, and not on its length. The second set of values has scattering in proportion to the density of states, which in doped crystals missed measurements by more, nearly always falling short, and sometimes had the wrong sign.", "Doping only moves the Fermi level in the static crystal's bands, which is crude at 10²¹ per cm³. Phonon drag and polarons are left out, and whether the crystal can be so doped or so heated isn't calculated.", "The remaining notes are on the crystal's structure and ground state.", "Where empty 5f levels set the gap, that in r²SCAN can be far narrower than a hybrid functional's, and we haven't tested it against measurement.", "With spin–orbit coupling a gap in r²SCAN is usually too narrow, so it needn't be nearer the real one than the gap without."], "caution": "Some of these results are doubtful; see the notes after them.", "structure": {"cell": {"a": 5.772, "c": 9.747}, "sites": [["K", "2c", 0, 0.5, 0], ["K", "2e", 0, 0, 0.25], ["U", "2d", 0, 0.5, 0.5], ["Ge", "2f", 0.5, 0.5, 0.25], ["O", "4j", 0.2056, 0.1197, 0], ["O", "8k", 0.2657, 0.3852, 0.3447]], "relaxed_in": "r²SCAN", "starting_structure": "a calculated one from the Open Quantum Materials Database"}, "values": {"net_doping_per_cm3": [1e+18, 1e+19, 1e+20, 1e+21], "seebeck_coefficient_microvolt_per_K": {"300 K": [-784, -586, -387, -182], "600 K": [-820, -622, -423, -222], "900 K": [-869, -670, -472, -276]}, "seebeck_coefficient_with_scattering_by_density_of_states_microvolt_per_K": {"300 K": [-787, -589, -390, -186], "600 K": [-855, -657, -459, -263], "900 K": [-938, -739, -542, -348]}, "seebeck_coefficient_by_axis_microvolt_per_K": {"a": {"300 K": [-782, -584, -385, -180], "600 K": [-816, -618, -419, -218], "900 K": [-861, -662, -464, -267]}, "c": {"300 K": [-788, -590, -391, -186], "600 K": [-828, -630, -431, -231], "900 K": [-883, -685, -487, -291]}}, "conductivity_over_relaxation_time_1e18_per_ohm_m_s": {"300 K": [8.2e-05, 0.00082, 0.0081, 0.072], "600 K": [3.8e-05, 0.00038, 0.0038, 0.035], "900 K": [2.9e-05, 0.00029, 0.0029, 0.027]}, "conductivity_over_relaxation_time_by_axis_1e18_per_ohm_m_s": {"a": {"300 K": [8.4e-05, 0.00084, 0.0083, 0.073], "600 K": [3.8e-05, 0.00038, 0.0038, 0.035], "900 K": [2.8e-05, 0.00028, 0.0028, 0.026]}, "c": {"300 K": [7.8e-05, 0.00078, 0.0077, 0.069], "600 K": [3.8e-05, 0.00038, 0.0038, 0.035], "900 K": [3e-05, 0.0003, 0.003, 0.029]}}, "fermi_level_above_the_conduction_band_bottom_eV": {"300 K": [-0.22, -0.16, -0.1, -0.04], "600 K": [-0.46, -0.34, -0.22, -0.1], "900 K": [-0.71, -0.53, -0.35, -0.17]}, "conductivity_mass_in_electron_masses": {"300 K": [340, 340, 350, 390], "600 K": [740, 740, 740, 810], "900 K": [980, 980, 980, 1000]}, "seebeck_mass_in_electron_masses": {"300 K": [9.5, 9.5, 9.4, 8.2], "600 K": [6.3, 6.3, 6.2, 5.8], "900 K": [6.1, 6.1, 6.1, 6.0]}, "highest_power_factor_over_relaxation_time_1e10_W_per_m_K2_s": {"300 K": 0.24, "600 K": 0.17, "900 K": 0.21}, "doping_at_that_power_factor_per_cm3": {"300 K": 8e+20, "600 K": 1e+21, "900 K": 1e+21}, "seebeck_coefficient_at_that_power_factor_microvolt_per_K": {"300 K": -207, "600 K": -222, "900 K": -276}, "gap_of_these_bands_eV": 4.07}, "ground_state": {"method": "r²SCAN", "program": "dft", "energy_above_hull_meV_per_atom": 0, "magnetic_order": "none"}, "notes_on_the_results": {"notes": ["Those differ slightly, which adds to the error of any difference between the runs, and can by itself fail a check.", "The electrons are so heavy that they may hop rather than move in bands, which the calculation assumes.", "The bands are r²SCAN's, corrected by a fit to HSE06's own levels at 36 k-points. Near the edges the fit misses a point that is left out of it by about 4 meV, on average.", "The bands have a gap of 4.07 eV, against a gap of 2.28 eV in r²SCAN with spin–orbit coupling. HSE06 places f bands only roughly, so these results would be unreliable if the narrow f bands of U lay near a band edge, which this calculation doesn't tell.", "Within 0.3 eV of their bottom, the conduction bands have minima at R (one valley), at A (one valley, 0.03 eV higher), at Γ (one valley, 0.23 eV higher) and at X (2 valleys, 0.30 eV higher). Valleys with a barrier of under 15 meV between them count as one. Where two bands cross, the interpolation can make the crossing look like a valley.", "The electrons are so heavy that their band is probably the f band of U, so these values are unreliable.", "The sums count the calculated bands' states within 1.2 eV of the band edges, with BoltzTraP2's limit on the Fermi function's argument (fd._FD_XMAX) set to 60. For the second set, our script finds the mean squared velocity at each energy in bins of 0.005 meV, on up to eight randomly shifted k-meshes.", "BoltzTraP2 interpolated the bands from 180 k-points that symmetry leaves distinct, and misses further points near the edges by about 1 meV. The crystal's lattice planes lie up to 9.7 Å apart, so each k-point near a band edge was put on a line of 16 across the zone, at right angles to those planes. As a check, the sums were repeated with lines of half as many, and with a Fourier series that is smoother from one line to the next, each time with other random shifts. That changes the given tables of Seebeck coefficients and conductivities by 2% or less, with a coefficient's size taken as at least 86 μV/K and at most 500.", "The highest power factor is sought among the dopings of 10¹⁷ to 10²¹ per cm³ that give the coefficient the carriers' own sign, and leave the Fermi level within 0.5 eV of the gap. At 600 and 900 K it is still rising at one of those limits."]}, "run_times": {"this_property": ["r²SCAN+SOC single point with band energies, 3 runs (20 atoms, 36 k-points): from 15 s (bands at 6 k-points) to 26 s (bands at 46 k-points) on 16 vCPUs, summing to 60 s.", "Gaussian-process model of a hybrid's correction to the bands, 3 runs: 1 to 2 s each on 4 vCPUs (Intel Xeon), summing to 4 s.", "HSE06+SOC single point with band energies, 4 runs (20 atoms, 18 k-points, light settings): from 2.9 min (bands at 6 k-points) to 9.6 min (bands at 9 k-points) on 32 vCPUs, summing to 26 min.", "r²SCAN+SOC single point with band energies, 2 runs (20 atoms, 36 k-points, bands at 76 k-points): 2.6 to 5.7 min each on 16 vCPUs (Intel Xeon).", "BoltzTraP2, band interpolation and Boltzmann transport, 3 runs (20 atoms, 18 bands): from 13 s (100 irreducible k-points) to 22 s (180 irreducible k-points) on 4 vCPUs (AMD EPYC), summing to 50 s.", "BoltzTraP2, band interpolation and search for valleys (20 atoms, 18 bands, 34 irreducible k-points): 2 s on 4 vCPUs (AMD EPYC).", "Together these used 17 vCPU-hours."]}}